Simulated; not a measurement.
{"formula": "Hf3ZrO8", "space_group": "P-1", "property": "infrared spectrum", "method": {"name": "r²SCAN, from the harmonic vibrations at Γ and the Born charges", "program": "dft", "known_error": "In our tests of r²SCAN on 200 measured infrared and Raman lines of 41 crystals, half of the frequencies were within 1.6% and nine in ten within 7%, soft ones worst, but no intensity was compared with a measurement."}, "notes": ["By symmetry, the optical modes are 36Ag, seen in Raman spectra alone; and 33Au, seen in infrared spectra alone.", "The lines are at their harmonic, transverse frequencies. Stability away from Γ wasn't calculated. Intensities are areas, averaged over directions and for a mole of the formula as it's written. A relative one has the largest as 100, and is null where symmetry forbids the line. Only the main shares of the kinetic energy are given. A line with no motion named may still stretch bonds.", "The values leave out spin–orbit coupling.", "The remaining notes are on the crystal's structure and ground state.", "The gap in r²SCAN is typically 20 to 30% too narrow, by our tests."], "values": {"infrared_active_lines": 33, "strongest_line_cm-1": 314, "its_intensity_km_per_mol": 2660, "total_intensity_km_per_mol": 13091, "highest_polar_longitudinal_frequency_cm-1": 804, "lines": [{"frequency_cm-1": 88, "symmetry": "Au", "relative_intensity": 0, "raman_active": false, "kinetic_energy": "Hf 88%"}, {"frequency_cm-1": 97, "symmetry": "Ag", "relative_intensity": null, "raman_active": true, "kinetic_energy": "Hf 69%, Zr 18%"}, {"frequency_cm-1": 106, "symmetry": "Au", "relative_intensity": 0, "raman_active": false, "kinetic_energy": "Hf 86%"}, {"frequency_cm-1": 110, "symmetry": "Ag", "relative_intensity": null, "raman_active": true, "kinetic_energy": "O 63%, Hf 32%"}, {"frequency_cm-1": 115, "symmetry": "Ag", "relative_intensity": null, "raman_active": true, "kinetic_energy": "Hf 57%, O 33%"}, {"frequency_cm-1": 135, "symmetry": "Ag", "relative_intensity": null, "raman_active": true, "kinetic_energy": "Hf 91%"}, {"frequency_cm-1": 137, "symmetry": "Au", "relative_intensity": 0, "raman_active": false, "kinetic_energy": "Hf 86%"}, {"frequency_cm-1": 140, "symmetry": "Ag", "relative_intensity": null, "raman_active": true, "kinetic_energy": "Hf 75%, Zr 22%"}, {"frequency_cm-1": 147, "symmetry": "Ag", "relative_intensity": null, "raman_active": true, "kinetic_energy": "Hf 87%"}, {"frequency_cm-1": 154, "symmetry": "Ag", "relative_intensity": null, "raman_active": true, "kinetic_energy": "Hf 69%, Zr 16%"}, {"frequency_cm-1": 162, "symmetry": "Au", "relative_intensity": 0, "raman_active": false, "kinetic_energy": "Hf 66%, Zr 23%"}, {"frequency_cm-1": 171, "symmetry": "Ag", "relative_intensity": null, "raman_active": true, "kinetic_energy": "Hf 86%"}, {"frequency_cm-1": 179, "symmetry": "Au", "relative_intensity": 1, "raman_active": false, "kinetic_energy": "Hf 96%"}, {"frequency_cm-1": 188, "symmetry": "Ag", "relative_intensity": null, "raman_active": true, "kinetic_energy": "Hf 89%"}, {"frequency_cm-1": 192, "symmetry": "Au", "relative_intensity": 0, "raman_active": false, "kinetic_energy": "Hf 85%"}, {"frequency_cm-1": 203, "symmetry": "Ag", "relative_intensity": null, "raman_active": true, "kinetic_energy": "Hf 68%, O 32%"}, {"frequency_cm-1": 217, "symmetry": "Au", "relative_intensity": 2, "raman_active": false, "kinetic_energy": "O 71%, Hf 19%"}, {"frequency_cm-1": 223, "symmetry": "Au", "relative_intensity": 22, "raman_active": false, "kinetic_energy": "O 85%"}, {"frequency_cm-1": 231, "symmetry": "Ag", "relative_intensity": null, "raman_active": true, "kinetic_energy": "O 44%, Hf 28%, Zr 28%"}, {"frequency_cm-1": 235, "symmetry": "Au", "relative_intensity": 4, "raman_active": false, "kinetic_energy": "Zr 58%, O 28%"}, {"frequency_cm-1": 236, "symmetry": "Ag", "relative_intensity": null, "raman_active": true, "kinetic_energy": "Zr 43%, Hf 30%, O 27%"}, {"frequency_cm-1": 252, "symmetry": "Au", "relative_intensity": 28, "raman_active": false, "kinetic_energy": "O 83%, Hf 16%"}, {"frequency_cm-1": 262, "symmetry": "Au", "relative_intensity": 5, "raman_active": false, "kinetic_energy": "Zr 47%, Hf 30%, O 24%"}, {"frequency_cm-1": 267, "symmetry": "Ag", "relative_intensity": null, "raman_active": true, "kinetic_energy": "Hf 46%, Zr 38%, O 16%"}, {"frequency_cm-1": 276, "symmetry": "Au", "relative_intensity": 3, "raman_active": false, "kinetic_energy": "Zr 40%, O 31%, Hf 29%"}, {"frequency_cm-1": 283, "symmetry": "Ag", "relative_intensity": null, "raman_active": true, "kinetic_energy": "Hf 40%, Zr 34%, O 26%"}, {"frequency_cm-1": 290, "symmetry": "Au", "relative_intensity": 2, "raman_active": false, "kinetic_energy": "O 91%"}, {"frequency_cm-1": 293, "symmetry": "Ag", "relative_intensity": null, "raman_active": true, "kinetic_energy": "O 86%"}, {"frequency_cm-1": 314, "symmetry": "Au", "relative_intensity": 100, "raman_active": false, "kinetic_energy": "O 84%", "motion": "stretches Hf–O"}, {"frequency_cm-1": 320, "symmetry": "Ag", "relative_intensity": null, "raman_active": true, "kinetic_energy": "O 84%", "motion": "stretches Hf–O"}, {"frequency_cm-1": 330, "symmetry": "Au", "relative_intensity": 41, "raman_active": false, "kinetic_energy": "O 85%"}, {"frequency_cm-1": 332, "symmetry": "Ag", "relative_intensity": null, "raman_active": true, "kinetic_energy": "O 91%"}, {"frequency_cm-1": 333, "symmetry": "Au", "relative_intensity": 5, "raman_active": false, "kinetic_energy": "O 91%", "motion": "stretches Hf–O"}, {"frequency_cm-1": 334, "symmetry": "Ag", "relative_intensity": null, "raman_active": true, "kinetic_energy": "O 94%"}, {"frequency_cm-1": 339, "symmetry": "Au", "relative_intensity": 5, "raman_active": false, "kinetic_energy": "O 88%", "motion": "stretches Hf–O"}, {"frequency_cm-1": 342, "symmetry": "Au", "relative_intensity": 59, "raman_active": false, "kinetic_energy": "O 89%", "motion": "stretches Hf–O"}, {"frequency_cm-1": 347, "symmetry": "Ag", "relative_intensity": null, "raman_active": true, "kinetic_energy": "O 83%", "motion": "stretches Hf–O and Zr–O"}, {"frequency_cm-1": 374, "symmetry": "Ag", "relative_intensity": null, "raman_active": true, "kinetic_energy": "O 96%"}, {"frequency_cm-1": 381, "symmetry": "Au", "relative_intensity": 1, "raman_active": false, "kinetic_energy": "O 97%"}, {"frequency_cm-1": 387, "symmetry": "Ag", "relative_intensity": null, "raman_active": true, "kinetic_energy": "O 97%", "motion": "stretches Hf–O"}, {"frequency_cm-1": 389, "symmetry": "Au", "relative_intensity": 60, "raman_active": false, "kinetic_energy": "O 79%", "motion": "stretches Hf–O"}, {"frequency_cm-1": 391, "symmetry": "Ag", "relative_intensity": null, "raman_active": true, "kinetic_energy": "O 100%"}, {"frequency_cm-1": 404, "symmetry": "Au", "relative_intensity": 54, "raman_active": false, "kinetic_energy": "O 95%", "motion": "stretches Hf–O"}, {"frequency_cm-1": 473, "symmetry": "Au", "relative_intensity": 0, "raman_active": false, "kinetic_energy": "O 98%", "motion": "stretches Hf–O"}, {"frequency_cm-1": 478, "symmetry": "Ag", "relative_intensity": null, "raman_active": true, "kinetic_energy": "O 98%"}, {"frequency_cm-1": 480, "symmetry": "Au", "relative_intensity": 3, "raman_active": false, "kinetic_energy": "O 99%", "motion": "stretches Hf–O and Zr–O"}, {"frequency_cm-1": 486, "symmetry": "Ag", "relative_intensity": null, "raman_active": true, "kinetic_energy": "O 99%", "motion": "stretches Hf–O"}, {"frequency_cm-1": 489, "symmetry": "Ag", "relative_intensity": null, "raman_active": true, "kinetic_energy": "O 99%", "motion": "stretches Hf–O"}, {"frequency_cm-1": 496, "symmetry": "Au", "relative_intensity": 20, "raman_active": false, "kinetic_energy": "O 99%", "motion": "stretches Hf–O"}, {"frequency_cm-1": 503, "symmetry": "Au", "relative_intensity": 33, "raman_active": false, "kinetic_energy": "O 98%", "motion": "stretches Hf–O"}, {"frequency_cm-1": 508, "symmetry": "Ag", "relative_intensity": null, "raman_active": true, "kinetic_energy": "O 100%", "motion": "stretches Hf–O"}, {"frequency_cm-1": 513, "symmetry": "Au", "relative_intensity": 2, "raman_active": false, "kinetic_energy": "O 99%", "motion": "stretches Hf–O"}, {"frequency_cm-1": 514, "symmetry": "Ag", "relative_intensity": null, "raman_active": true, "kinetic_energy": "O 99%", "motion": "stretches Hf–O"}, {"frequency_cm-1": 545, "symmetry": "Ag", "relative_intensity": null, "raman_active": true, "kinetic_energy": "O 99%", "motion": "stretches Hf–O"}, {"frequency_cm-1": 550, "symmetry": "Au", "relative_intensity": 0, "raman_active": false, "kinetic_energy": "O 99%", "motion": "stretches Hf–O"}, {"frequency_cm-1": 552, "symmetry": "Ag", "relative_intensity": null, "raman_active": true, "kinetic_energy": "O 99%", "motion": "stretches Hf–O"}, {"frequency_cm-1": 564, "symmetry": "Ag", "relative_intensity": null, "raman_active": true, "kinetic_energy": "O 100%", "motion": "stretches Hf–O"}, {"frequency_cm-1": 587, "symmetry": "Au", "relative_intensity": 7, "raman_active": false, "kinetic_energy": "O 99%", "motion": "stretches Hf–O"}, {"frequency_cm-1": 592, "symmetry": "Ag", "relative_intensity": null, "raman_active": true, "kinetic_energy": "O 99%", "motion": "stretches Hf–O"}, {"frequency_cm-1": 593, "symmetry": "Au", "relative_intensity": 12, "raman_active": false, "kinetic_energy": "O 99%", "motion": "stretches Hf–O"}, {"frequency_cm-1": 623, "symmetry": "Ag", "relative_intensity": null, "raman_active": true, "kinetic_energy": "O 100%", "motion": "stretches Hf–O"}, {"frequency_cm-1": 651, "symmetry": "Au", "relative_intensity": 0, "raman_active": false, "kinetic_energy": "O 100%", "motion": "stretches Hf–O"}, {"frequency_cm-1": 654, "symmetry": "Ag", "relative_intensity": null, "raman_active": true, "kinetic_energy": "O 99%", "motion": "stretches Hf–O"}, {"frequency_cm-1": 723, "symmetry": "Au", "relative_intensity": 4, "raman_active": false, "kinetic_energy": "O 99%", "motion": "stretches Hf–O"}, {"frequency_cm-1": 723, "symmetry": "Ag", "relative_intensity": null, "raman_active": true, "kinetic_energy": "O 99%", "motion": "stretches Hf–O"}, {"frequency_cm-1": 727, "symmetry": "Au", "relative_intensity": 19, "raman_active": false, "kinetic_energy": "O 99%", "motion": "stretches Hf–O"}, {"frequency_cm-1": 750, "symmetry": "Au", "relative_intensity": 0, "raman_active": false, "kinetic_energy": "O 95%", "motion": "stretches Hf–O"}, {"frequency_cm-1": 758, "symmetry": "Ag", "relative_intensity": null, "raman_active": true, "kinetic_energy": "O 93%", "motion": "stretches Hf–O"}, {"frequency_cm-1": 765, "symmetry": "Ag", "relative_intensity": null, "raman_active": true, "kinetic_energy": "O 99%", "motion": "stretches Hf–O"}]}, "structure": {"cell": {"a": 5.124, "b": 5.304, "c": 10.385, "alpha": 89.94, "beta": 89.92, "gamma": 80.54}, "sites": [["Hf", "2i", 0.2232, 0.2082, 0.4791], ["Hf", "2i", 0.2236, 0.2084, 0.9794], ["Hf", "2i", 0.2244, 0.7089, 0.7712], ["Zr", "2i", 0.224, 0.7088, 0.2711], ["O", "2i", 0.0497, 0.9791, 0.1281], ["O", "2i", 0.0504, 0.4769, 0.1206], ["O", "2i", 0.0526, 0.9777, 0.6284], ["O", "2i", 0.0536, 0.4797, 0.6207], ["O", "2i", 0.4289, 0.3458, 0.8335], ["O", "2i", 0.4303, 0.342, 0.3333], ["O", "2i", 0.4306, 0.844, 0.4175], ["O", "2i", 0.4314, 0.8451, 0.9164]], "relaxed_in": "r²SCAN", "starting_structure": "an ordered model of a disordered alloy, made by putting other elements into a structure from the Materials Project or the Crystallography Open Database and relaxing it with the learned potential PET-OMat"}, "ground_state": {"method": "r²SCAN", "program": "dft", "energy_above_hull_meV_per_atom": 0, "magnetic_order": "none"}, "notes_on_the_results": {"notes": ["The Born charges, as means over directions and each element's atoms, are 5.16 for Hf, 5.22 for Zr and −2.59 for O."]}, "run_times": {"this_property": ["r²SCAN DFPT Γ-point phonons, permittivity and Born charges with their ground state (24 atoms, 40 k-points, further k-points of its own for the field's response): 94 s on 16 vCPUs (AMD EPYC)."]}}